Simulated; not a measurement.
{"formula": "LuSi", "space_group": "Cmcm", "property": "the formation energy and the cohesive energy", "method": {"name": "the RPA on formation and cohesion, starting from the crystal as relaxed in r²SCAN", "program": "VASP 6.6.1", "as_run": ["VASP calculated the energy by the RPA, with exact exchange, on r²SCAN's orbitals, for the structure that r²SCAN relaxed, and moved no atom."], "by_quantity": ["formation energy, cohesive energy: RPA"], "in_general": "Exact exchange plus correlation in the random-phase approximation (RPA), on r²SCAN's orbitals, for the relaxed crystal, its elements and most free atoms, without vibrations. It takes metals and magnets. In our tests it missed 41 measured formation enthalpies by 0.05 eV per atom on average, and r²SCAN by 0.07. Twelve light insulators' cohesive energies were 0.1 to 0.4 eV per atom below the measurements in Goldzak et al. (2022). VASP gives the exchange and correlation energies. In a second check, our DFT code repeats them for the crystal and most elements, but no free atom. Our own scripts combine and extrapolate runs with several cutoffs, k-meshes, boxes and frozen cores.", "caveats": ["The error is judged from the changes with the k-mesh and from tests against a second program. The cohesive energy's error also has an allowance for the free atoms, which is largest, and partly a guess, for an open d shell. Both errors leave out the RPA's own error.", "The RPA's orbitals, r²SCAN's and not PBEsol's, were chosen here partly because they matched measured energies and volumes slightly better, in tests that may have included this crystal."]}, "notes": ["VASP calculated the energy by the RPA, with exact exchange, on r²SCAN's orbitals, for the structure that r²SCAN relaxed, and moved no atom.", "The exact exchange has a correction for the frozen outer core of Si, from separate runs with and without those shells in the valence.", "The error is judged from the changes with the k-mesh and from tests against a second program. The cohesive energy's error also has an allowance for the free atoms, which is largest, and partly a guess, for an open d shell. Both errors leave out the RPA's own error. The calculations went as far as 96 k-points for LuSi, with reduced cutoffs on the finest mesh."], "caution": "Some of these results are doubtful; see the notes after them.", "values": {"formation_energy_by_the_RPA_in_eV_per_atom": -0.69, "cohesive_energy_by_the_RPA_in_eV_per_atom": 4.95}, "structure": {"cell": {"a": 4.135, "b": 10.231, "c": 3.75}, "sites": [["Lu", "4c", 0, 0.1403, 0.25], ["Si", "4c", 0, 0.4213, 0.25]], "relaxed_in": "r²SCAN", "starting_structure": "a calculated one from the Materials Project"}, "notes_on_the_results": {"notes": ["Formation energy by the RPA: −0.69 ± 0.21 eV per atom, from hcp Lu (space group P6_3/mmc) and Si (space group Fd-3m), whose energies were found beforehand. VASP has no atomic dataset made for the empty states of Lu, and the error has a rough allowance for that. In our tests VASP's RPA bound LuS 0.27 eV per atom more weakly than is measured, where r²SCAN missed by 0.09, and it bound LuN and LuH₂ 0.13 and 0.08 more weakly than our DFT code's did. Solid Lu and Si are as r²SCAN+rVV10 relaxed them.", "r²SCAN itself gives a formation energy of −0.848 eV per atom. From the RPA's forms of the elements, without the false moments that it gives metallic Lu, it would give about −0.86.", "Cohesive energy by the RPA: 4.95 ± 0.25 eV per atom, from free atoms, without zero-point motion. For comparison, it gives 4.1 ± 0.5 for hcp Lu and 4.46 for Si, in eV per atom.", "r²SCAN itself gives a cohesive energy of 5.35 eV per atom. On the same structure as the RPA, exact exchange alone gives 2.8 eV per atom. All of these leave out spin–orbit coupling, which lowers a free atom of Lu, whose shell is open. That alone would make a measured cohesive energy lower."], "on_the_method": {"caveats": ["VASP has no atomic dataset made for the empty states of Lu, and the error has a rough allowance for that. In our tests VASP's RPA bound LuS 0.27 eV per atom more weakly than is measured, where r²SCAN missed by 0.09, and it bound LuN and LuH₂ 0.13 and 0.08 more weakly than our DFT code's did."], "uncertainty_of_the_calculation": {"formation energy": "0.21 eV per atom", "cohesive energy": "0.25 eV per atom"}}}, "run_times": {"this_calculation": ["Choice of k-meshes: 1 s on 4 vCPUs (AMD EPYC).", "VASP, r²SCAN ground state (4 atoms, 18×18×18 k-mesh): 9.1 min on 16 vCPUs (AMD EPYC).", "VASP, RPA@r²SCAN total energy with its ground state (4 atoms, 3×3×3 k-mesh, 540 eV cutoff, all bands, 360 eV response cutoff): 41 min on 32 vCPUs (AMD EPYC).", "VASP, EXX@r²SCAN energy with its ground state, 2 runs (4 atoms, 36 k-points): 60 to 83 s each on 16 vCPUs (AMD EPYC).", "VASP, RPA@r²SCAN total energy at reduced cutoffs with its ground state, 2 runs (4 atoms, 400 eV cutoff, bands to 191 eV, 130 eV response cutoff): 2.1 min (3×3×3 k-mesh) and 4.6 min (45 k-points) on 16 vCPUs (AMD EPYC).", "VASP, RPA@r²SCAN total energy at reduced cutoffs with its ground state (4 atoms, 96 k-points, 400 eV cutoff, bands to 191 eV, 130 eV response cutoff): 10 min on 32 vCPUs (AMD EPYC).", "Together these used 32 vCPU-hours."]}}